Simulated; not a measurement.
{"formula": "In5GaSn4", "space_group": "P4/mmm", "property": "Bader charges", "method": {"name": "r²SCAN, with Bader's analysis of the density", "program": "our DFT code", "known_error": "In our tests on over 100 crystals, our DFT code's and VASP's mean charges of an element differed by 0.01 e in the median, and by about 0.3 e at most, in perchlorates, where our DFT code's match a calculation with all the electrons."}, "notes": ["A Bader charge is not an oxidation state: in a salt it's usually smaller, and in an alloy it also counts how the atoms share the space.", "Our own script averages the atoms' charges, and gives any maximum of the density on a bond between two like atoms of a non-metal or metalloid to those atoms.", "Electrons between the atoms, as in an electride, count as an atom's unless the density has a maximum there.", "The values leave out spin–orbit coupling.", "The remaining notes are on the crystal's structure and ground state.", "r²SCAN puts grey tin, the reference for Sn, about 0.1 eV per atom too far below white tin, the metal (against the real difference in Mehl et al., arXiv:2010.07168). So a metal's formation energy can be about 0.1 eV too high for each Sn atom, as our fit to measured intermetallics also finds, with a wide scatter. That changes its energy above the hull only where elemental Sn is a competing phase."], "values": {"mean_charges_e": {"In": 0.11, "Ga": -0.11, "Sn": -0.11}, "mean_basin_volumes_Å3": {"In": 25.1, "Ga": 22.6, "Sn": 28.3}}, "structure": {"cell": {"a": 4.063, "c": 15.846}, "sites": [["In", "1a", 0, 0, 0], ["In", "2g", 0, 0, 0.2028], ["In", "2g", 0, 0, 0.4049], ["Ga", "1d", 0.5, 0.5, 0.5], ["Sn", "2h", 0.5, 0.5, 0.1035], ["Sn", "2h", 0.5, 0.5, 0.3133]], "relaxed_in": "r²SCAN", "starting_structure": "a calculated one from the Alexandria database"}, "ground_state": {"method": "r²SCAN", "program": "our DFT code", "energy_above_hull_meV_per_atom": 128, "magnetic_order": "none"}, "run_times": {"this_property": ["Our DFT code, r²SCAN single point with Bader charges (10 atoms, 324 k-points): 20 s on 4 vCPUs (AMD EPYC)."]}}